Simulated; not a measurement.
{"formula": "ScAl3", "space_group": "Pm-3m", "property": "the elastic constants, and the bulk, shear and Young's moduli, in HSE06+D3", "method": {"name": "small strains in HSE06, starting from the crystal as relaxed in HSE06+D3", "program": "dft", "run_in": "HSE06+D3", "as_run": ["The DFT code strained the relaxed crystal in HSE06+D3. Its stresses are corrected for a coarse k-mesh by runs of r²SCAN+rVV10. r²SCAN has next to no gap there, so that correction is rough."], "in_general": "The crystal is relaxed in HSE06, with D3 dispersion if its ground state is in HSE06+D3 or has layers, chains or molecules, and strained slightly along each independent direction, in its magnetic order. Each cell's atoms are relaxed on a coarse k-mesh, and r²SCAN's change of stress on a fine one corrects for that, except in magnetic, correlated or nearly gapless insulators. The moduli are Hill's means at 0 K. The DFT code relaxes the crystal and each strained cell's atoms, and gives the stresses. Our own scripts combine them and fit the constants."}, "caution": "Some of these results are doubtful; see the notes after them.", "values": {"bulk_modulus_in_HSE06+D3_in_GPa": 103, "shear_modulus_in_HSE06+D3_in_GPa": 91, "Young's_modulus_in_HSE06+D3_in_GPa": 211}, "structure": {"cell": {"a": 4.021}, "sites": [["Sc", "1a", 0, 0, 0], ["Al", "3c", 0, 0.5, 0.5]], "relaxed_in": "HSE06+D3", "starting_structure": "a calculated one from the Materials Project"}, "notes_on_the_results": {"notes": ["The DFT code strained the relaxed crystal in HSE06+D3. Its stresses are corrected for a coarse k-mesh by runs of r²SCAN+rVV10. r²SCAN has next to no gap there, so that correction is rough.", "Elastic constants in GPa (atoms relaxed under strains of about 2%): C₁₁ = 220, C₁₂ = 44.1, C₄₄ = 93.6.", "A polycrystal, by Hill's mean: bulk modulus 103 GPa, shear modulus 91.4 GPa, Young's modulus 211 GPa, Poisson's ratio 0.16.", "With 686 k-points on the coarse mesh in place of 500, the bulk and shear moduli are 103 and 91.3 GPa, and single strains' stiffnesses move by up to 1%.", "Held at the hybrid's lattice and not its own, and with its atoms relaxed, r²SCAN+rVV10 gives a bulk modulus of 113 GPa and a shear modulus of 92.0 GPa."], "on_the_method": {"caveats": ["With 686 k-points on the coarse mesh in place of 500, the bulk and shear moduli are 103 and 91.3 GPa, and single strains' stiffnesses move by up to 1%."]}}, "run_times": {"this_calculation": ["r²SCAN+rVV10 relaxation in a fixed cell for the elastic constants, 3 runs (4 atoms, 18×18×18 k-mesh, 1 step): 4 to 6 s each on 16 vCPUs (AMD EPYC), summing to 16 s.", "HSE06+D3 relaxation in a fixed cell for the elastic constants, 2 runs (4 atoms, 500 k-points, 1 step): 19 to 31 s each on 16 vCPUs (AMD EPYC).", "r²SCAN+rVV10 single point for the elastic constants, 4 runs (4 atoms): from 3 s (686 k-points) to 5 s (500 k-points) on 4 vCPUs (AMD EPYC), summing to 15 s.", "r²SCAN+rVV10 single point for the elastic constants, 2 runs (4 atoms, 18×18×18 k-mesh): 4 to 6 s each on 16 vCPUs (AMD EPYC).", "HSE06+D3 single point for the elastic constants, 2 runs (4 atoms, 686 k-points): 34 to 48 s each on 16 vCPUs (AMD EPYC).", "Together these used 43 vCPU-minutes."]}}